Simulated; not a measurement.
{"formula": "Mg3Cu2Zn", "space_group": "P4/mmm", "property": "orbital make-up of the electronic states", "method": {"name": "r²SCAN, with Löwdin's projections of the states", "program": "our DFT code", "known_error": "In our tests on 61 crystals, our DFT code and VASP agreed within 0.05 eV on a centre and 1 point on a share nine times in ten, but another choice of orbitals often changes a share by 10 to 60% of itself, and typically moves a centre by 0.1 eV, or by 0.3 for an early metal's d and 0.7 for a metal's p."}, "notes": ["Our DFT code projects the states on free atoms' orbitals, made orthogonal by Löwdin's method, and our own script averages over energy, so counts and shares are approximate.", "A shell's centre is the mean energy of the middle 80% of its filled states, over all its element's atoms, and its marks are the means around their 10% and 90% points. Its count includes its share of the bonds, so a formally empty shell has one too.", "In our tests against measurement (in arXiv:1505.05245 and arXiv:2007.11150), r²SCAN put the d states of Zn and Cd 1.6 to 3.2 eV too high.", "Energies are from the Fermi level, and states are counted down to −12 eV, or −17 for Zn 3d. A shell may have gaps between its marks, so its centre is a mean and needn't be a level. Weight in a distant band can pull a mark far out, and the centre too.", "Densities of states are of both spins, and are converged to about 5%, except beside narrow peaks and in dips. Those at the Fermi level are averaged over about 0.1 eV, so beside a steep edge they take in its tail."], "caution": "Some of these results are doubtful; see the notes after them.", "values": {"filled_shells": {"Cu 3d": {"electrons_per_atom": 9.9, "centre_eV": -3.23, "lower_mark_eV": -3.8, "upper_mark_eV": -2.7}, "Zn 3d": {"electrons_per_atom": 10.0, "centre_eV": -7.73, "lower_mark_eV": -7.9, "upper_mark_eV": -7.6}}, "states_at_the_fermi_level_per_eV_per_atom": 0.28, "mean_states_per_eV_per_atom_in_ranges_from_the_fermi_level": {"−1.5 to 0 eV": 0.31, "−0.3 to 0 eV": 0.29, "0 to 0.3 eV": 0.27, "0 to 1.5 eV": 0.27}, "shares_at_the_fermi_level_percent": {"Cu 3d": 6, "the rest": 93}, "states_at_the_fermi_level_per_eV_per_atom_of_its_element": {"Cu 3d": 0.053, "Zn 3d": 0.004}}, "structure": {"cell": {"a": 3.15, "c": 9.587}, "sites": [["Mg", "1a", 0, 0, 0], ["Mg", "2g", 0, 0, 0.3206], ["Cu", "2h", 0.5, 0.5, 0.1595], ["Zn", "1d", 0.5, 0.5, 0.5]], "relaxed_in": "r²SCAN", "starting_structure": "a guess, made by putting other elements into a known structure and scaling its cell"}, "ground_state": {"method": "r²SCAN", "program": "our DFT code", "energy_above_hull_meV_per_atom": 82, "magnetic_order": "none"}, "notes_on_the_results": {"notes": ["Within 1.5 eV of the Fermi level the density of states, per eV and atom and averaged over about 0.1 eV, is highest (0.37) at the lower end of that range. Within 1.5 eV of the Fermi level it is lowest (0.25) at +0.80 eV.", "The rest of the states lies in shells that aren't named, such as most elements' outer s, or in no orbital, as between the atoms. At the Fermi level it is so large that the named shells are a poor description. Most metals' empty p shells aren't projected on, so their neighbours' counts and shares take in part of that weight."]}, "run_times": {"this_property": ["Our DFT code, r²SCAN single point with density of states (6 atoms, 484 k-points, 3,087-point k-mesh for the density of states): 23 s on 4 vCPUs (AMD EPYC)."]}}